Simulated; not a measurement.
{"material": "In(101) on ZrO₂(001) (baddeleyite structure)", "family": "metal films on oxides and halides", "design": {"metal": "In(101)", "substrate": "ZrO2(001)"}, "interface": "In(101) on ZrO₂(001) (baddeleyite structure)", "metal_structure": "body-centred tetragonal", "model": "A clean film on a clean face, at 0 K. It is strained to a common cell with at least six of its atoms to a layer, and never to a smaller one or a multiple of that, even where the two lattices match, so it usually meets the face at many different sites. The work of adhesion is the work to part them, or twice the metal's surface energy if that is less. The contact angle follows from it by the Young–Dupré equation.", "method": "r²SCAN+rVV10 with PAW at 450 eV, in the DFT code. The learned potential PET-MAD searched for the face's reconstruction and the film's placing, and DFT relaxed the lowest that it found, with the ceramic's lower half held and the film's outer layers rigid. There is no dipole correction. Each material's crystal and surface energy, and an insulator's band edges, were calculated once beforehand, and aren't among this design's timed runs.", "check_against_measurements": {"summary": "The work of adhesion was compared with published wetting, mostly read at second hand (Harding 1970, Ogino 1973, Li 1992, Gladkikh 2015, and others). Nearly all is of liquid drops, whose works were divided by 0.78, the median ratio of the liquids' measured tensions to the calculated surface energies. On 46 pairs, changes were 0.73 J/m² off, against 0.84 for predicting none, but changes of substrate alone were no better than predicting none, and Fe, Co and Ni on silica came out about 1 J/m² too low. So the least change is supported only for a change of metal. A single contact angle, fitted to all pairs, does better, at 0.60. Pairs that reacted in the laboratory were left out, though some are allowed here, such as Ti on MgO. The angle was not scored, and the height and the barrier are unchecked. Three pairs that were found later, on Y₂O₃ and BaTiO₃, were missed by 0.4 to 0.6 J/m², and leave those figures nearly as they are. Only 16 of the listed crystals were compared, so the rest are unchecked, as are films of Sb, Bi and compounds.", "properties": {"work of adhesion": {"bar": "missed, with an error in a change of 0.73 J/m² where at most 0.45 was allowed, and 73% of signs right where 80% were needed", "least_change_taken_as_resolved": "0.8 J/m²"}}, "failed": {"a work of adhesion's change between two substrates": "an error in a change of 0.68 J/m², against a bar of 0.45 and 0.60 for predicting no change"}}, "known_limit": "The work to part is the strained film's, while the metal's surface energy is the unstrained one. The contact angle, the cap on the work of adhesion and any interface energy therefore mix the two, and may be biased where the strain changes the film's area by over 5%, as it does in this cell. The size of that bias wasn't calculated.", "warnings": ["A barrier below about 1 eV may be no barrier at all, since r²SCAN's Fermi level stops near its own conduction edge, which lies up to 0.8 eV below HSE06's."], "caution": "Some of these results are doubtful; see the notes after them.", "work_of_adhesion_J_per_m2": 0.63, "work_to_part_J_per_m2": 0.63, "work_to_part_before_sides_relax_J_per_m2": 0.88, "work_to_part_by_PET_MAD_J_per_m2": 0.43, "contact_angle_degrees": 77, "metal_surface_energy_J_per_m2": 0.52, "ceramic_surface_energy_mean_of_both_faces_J_per_m2": 1.85, "first_layer_above_highest_ceramic_atom_angstrom": 2.21, "first_layer_to_nearest_ceramic_atom": {"In–O": {"least_angstrom": 2.3, "mean_angstrom": 2.81}, "In–Zr": {"least_angstrom": 3.09, "mean_angstrom": 3.62}}, "in_the_top_angstrom_of_a_cell_of_the_bare_face": "2 O and 1 Zr", "area_angstrom2": 134.2, "film_principal_strains": [-0.0135, -0.0451], "angle_as_laid_between_film_shortest_in_plane_bond_and_face_shortest_repeat_degrees": 41.2, "k_mesh": [2, 2, 1], "electron_barrier_with_HSE06_edges_eV": 0.96, "ceramic_HSE06_gap_on_its_mesh_eV": 5.23, "barrier_range_over_the_middle_atoms_eV": 0.48, "barrier_definition": "The bulk's HSE06 conduction edge, lined up on the electrostatic potential at the slab's middle atoms, less the slab's r²SCAN+rVV10 Fermi level. The range is the span of those atoms' line-ups. That span is between single sites of a thin, relaxed slab, and isn't the mean's error. In 173 test designs the innermost atoms alone moved the mean by at most about 0.25 eV.", "bulk_HSE06_and_r2SCAN_edges_seconds_on_16_CPUs": 103, "crystals": ["ZrO₂ is indexed in P21/c, with a = 5.131 Å, b = 5.232 Å, c = 5.290 Å, β = 99.2°, as DFT relaxed it."], "structure_relaxed_by_PET_MAD": {"cell_angstrom": [[-10.261, 5.232, 0.0], [-5.131, -10.465, 0.0], [0.0, 0.0, 31.959]], "elements": ["O", "O", "O", "O", "O", "O", "O", "O", "O", "O", "Zr", "Zr", "Zr", "Zr", "Zr", "Zr", "Zr", "Zr", "Zr", "Zr", "O", "O", "O", "O", "O", "O", "O", "O", "O", "O", "O", "O", "O", "O", "O", "O", "O", "O", "O", "O", "Zr", "Zr", "Zr", "Zr", "Zr", "Zr", "Zr", "Zr", "Zr", "Zr", "O", "O", "O", "O", "O", "O", "O", "O", "O", "O", "O", "O", "O", "O", "O", "O", "O", "O", "O", "O", "Zr", "Zr", "Zr", "Zr", "Zr", "Zr", "Zr", "Zr", "Zr", "Zr", "O", "O", "O", "O", "O", "O", "O", "O", "O", "O", "O", "O", "O", "O", "O", "O", "O", "O", "O", "O", "Zr", "Zr", "Zr", "Zr", "Zr", "Zr", "Zr", "Zr", "Zr", "Zr", "O", "O", "O", "O", "O", "O", "O", "O", "O", "O", "In", "In", "In", "In", "In", "In", "In", "In", "In", "In", "In", "In", "In", "In", "In", "In", "In", "In", "In", "In", "In", "In", "In", "In", "In", "In", "In", "In", "In", "In", "In", "In", "In", "In", "In", "In", "In", "In", "In", "In", "In", "In", "In", "In", "In", "In", "In", "In", "In", "In", "In", "In", "In", "In", "In", "In", "In", "In", "In", "In"], "positions_angstrom": [[-8.759, -3.71, 5.5], [-8.759, 1.522, 5.5], [-3.629, -3.71, 5.5], [-3.629, 1.522, 5.5], [-13.89, -3.71, 5.5], [-6.431, -1.037, 5.853], [-11.561, -6.269, 5.853], [-1.3, -1.037, 5.853], [-6.431, -6.269, 5.853], [-11.561, -1.037, 5.853], [-9.981, -4.991, 6.418], [-9.981, 0.241, 6.418], [-4.851, -4.991, 6.418], [-4.851, 0.241, 6.418], [-15.112, -4.991, 6.418], [-7.605, -2.447, 6.655], [-7.605, 2.786, 6.655], [-2.474, -2.447, 6.655], [-7.605, -7.679, 6.655], [-12.736, -2.447, 6.655], [-6.096, -3.681, 7.164], [-6.096, 1.551, 7.164], [-11.226, 1.551, 7.164], [-6.096, -8.914, 7.164], [-11.226, -3.681, 7.164], [-9.188, -1.32, 7.59], [-9.188, 3.913, 7.59], [-4.058, -1.32, 7.59], [-9.188, -6.552, 7.59], [-4.058, -6.552, 7.59], [-8.831, -4.009, 8.071], [-8.831, 1.223, 8.071], [-3.7, -4.009, 8.071], [-3.7, 1.223, 8.071], [-13.962, -4.009, 8.071], [-6.849, -1.682, 8.598], [-11.979, -6.915, 8.598], [-1.718, -1.682, 8.598], [-6.849, -6.915, 8.598], [-11.979, -1.682, 8.598], [-5.176, -2.839, 9.004], [-5.176, 2.394, 9.004], [-10.307, 2.394, 9.004], [-5.176, -8.071, 9.004], [-10.307, -2.839, 9.004], [-8.047, -0.236, 9.369], [-13.178, -5.468, 9.369], [-2.917, -0.236, 9.369], [-8.047, -5.468, 9.369], [-2.917, -5.468, 9.369], [-6.39, -4.288, 9.763], [-6.39, 0.945, 9.763], [-11.52, 0.945, 9.763], [-6.39, -9.52, 9.763], [-11.52, -4.288, 9.763], [-9.638, -1.351, 10.402], [-9.638, 3.881, 10.402], [-4.507, -1.351, 10.402], [-9.638, -6.583, 10.402], [-4.507, -6.583, 10.402], [-9.182, -3.9, 10.741], [-9.174, 1.334, 10.754], [-4.045, -3.897, 10.739], [-4.046, 1.329, 10.755], [-14.302, -3.907, 10.741], [-7.272, -0.947, 11.275], [-12.401, -6.188, 11.279], [-2.141, -0.947, 11.282], [-7.278, -6.174, 11.278], [-12.4, -0.957, 11.268], [-5.616, -5.007, 11.645], [-5.621, 0.227, 11.662], [-10.752, 0.226, 11.649], [-0.485, 0.222, 11.654], [-10.746, -5.018, 11.648], [-8.502, -2.379, 12.015], [-8.49, 2.854, 12.044], [-3.374, -2.372, 12.032], [-8.481, -7.62, 12.029], [-13.626, -2.389, 12.013], [-6.832, -3.554, 12.434], [-6.806, 1.684, 12.481], [-11.962, 1.666, 12.455], [-6.771, -8.749, 12.424], [-11.929, -3.546, 12.442], [-10.003, -1.258, 12.992], [-9.999, 3.978, 13.015], [-4.886, -1.251, 13.01], [-9.987, -6.49, 12.995], [-4.856, -6.491, 12.984], [-9.585, -3.92, 13.494], [-9.616, 1.284, 13.488], [-4.488, -3.938, 13.455], [-4.455, 1.294, 13.523], [-14.698, -3.945, 13.498], [-7.614, -1.541, 13.91], [-7.589, 3.674, 13.934], [-2.483, -1.577, 13.918], [-7.595, -6.812, 13.929], [-12.727, -1.558, 13.895], [-6.057, -2.771, 14.29], [-6.03, 2.446, 14.36], [-11.213, 2.43, 14.328], [-6.037, -8.053, 14.339], [-11.182, -2.782, 14.303], [-8.848, -0.214, 14.672], [-13.98, -5.473, 14.701], [-3.668, -0.201, 14.725], [-8.807, -5.452, 14.645], [-3.705, -5.455, 14.625], [-7.182, -4.2, 15.201], [-7.235, 1.026, 15.217], [-2.144, -4.192, 15.222], [-1.994, 0.941, 15.091], [-12.294, -4.232, 15.184], [-4.929, -1.694, 15.6], [-10.136, -6.687, 15.567], [-10.037, 3.556, 15.586], [-4.971, -6.715, 15.578], [-10.157, -1.483, 15.575], [-10.885, -1.353, 17.78], [-15.102, -0.667, 17.761], [-15.34, -4.422, 17.576], [-15.004, -8.233, 17.576], [-17.678, 0.888, 17.522], [-17.475, -2.34, 18.493], [-17.479, -6.353, 18.231], [-17.784, -9.448, 17.618], [-18.317, 3.581, 18.464], [-20.11, -0.771, 17.773], [-19.597, -4.132, 17.532], [-20.305, -7.462, 17.815], [-12.36, -3.898, 17.485], [-12.656, -6.628, 18.56], [-22.51, -4.274, 17.544], [-10.802, -1.344, 20.992], [-13.92, -2.413, 20.013], [-14.474, -5.495, 20.868], [-15.157, -8.67, 20.819], [-16.178, -0.297, 21.038], [-16.816, -3.481, 21.189], [-17.562, -6.652, 21.171], [-13.152, 0.658, 20.893], [-18.632, 1.7, 20.956], [-19.343, -1.339, 20.954], [-19.849, -4.53, 20.539], [-15.505, 2.839, 20.955], [-21.762, 0.848, 21.012], [-22.243, -2.539, 21.185], [-23.017, -5.542, 21.114], [-9.451, -0.031, 23.76], [-12.529, -1.078, 23.76], [-13.214, -4.217, 23.76], [-13.898, -7.357, 23.76], [-14.924, 1.015, 23.76], [-15.608, -2.124, 23.76], [-16.292, -5.264, 23.76], [-16.976, -8.403, 23.76], [-17.318, 3.108, 23.76], [-18.002, -0.031, 23.76], [-18.686, -3.171, 23.76], [-19.37, -6.31, 23.76], [-20.396, 2.062, 23.76], [-21.08, -1.078, 23.76], [-21.765, -4.217, 23.76], [-11.397, 0.182, 26.46], [-14.476, -0.865, 26.46], [-15.16, -4.004, 26.46], [-15.844, -7.143, 26.46], [-16.87, 1.228, 26.46], [-17.554, -1.911, 26.46], [-18.238, -5.05, 26.46], [-13.791, 2.275, 26.46], [-19.264, 3.321, 26.46], [-19.948, 0.182, 26.46], [-20.632, -2.958, 26.46], [-21.316, -6.097, 26.46], [-12.081, -2.958, 26.46], [-12.765, -6.097, 26.46], [-23.711, -4.004, 26.46]]}, "structure_relaxed_by_DFT": {"cell_angstrom": [[-10.261, 5.232, 0.0], [-5.131, -10.465, 0.0], [0.0, 0.0, 31.959]], "elements": ["O", "O", "O", "O", "O", "O", "O", "O", "O", "O", "Zr", "Zr", "Zr", "Zr", "Zr", "Zr", "Zr", "Zr", "Zr", "Zr", "O", "O", "O", "O", "O", "O", "O", "O", "O", "O", "O", "O", "O", "O", "O", "O", "O", "O", "O", "O", "Zr", "Zr", "Zr", "Zr", "Zr", "Zr", "Zr", "Zr", "Zr", "Zr", "O", "O", "O", "O", "O", "O", "O", "O", "O", "O", "O", "O", "O", "O", "O", "O", "O", "O", "O", "O", "Zr", "Zr", "Zr", "Zr", "Zr", "Zr", "Zr", "Zr", "Zr", "Zr", "O", "O", "O", "O", "O", "O", "O", "O", "O", "O", "O", "O", "O", "O", "O", "O", "O", "O", "O", "O", "Zr", "Zr", "Zr", "Zr", "Zr", "Zr", "Zr", "Zr", "Zr", "Zr", "O", "O", "O", "O", "O", "O", "O", "O", "O", "O", "In", "In", "In", "In", "In", "In", "In", "In", "In", "In", "In", "In", "In", "In", "In", "In", "In", "In", "In", "In", "In", "In", "In", "In", "In", "In", "In", "In", "In", "In", "In", "In", "In", "In", "In", "In", "In", "In", "In", "In", "In", "In", "In", "In", "In", "In", "In", "In", "In", "In", "In", "In", "In", "In", "In", "In", "In", "In", "In", "In"], "positions_angstrom": [[-8.759, -3.71, 5.5], [-8.759, 1.522, 5.5], [-3.629, -3.71, 5.5], [-3.629, 1.522, 5.5], [-13.89, -3.71, 5.5], [-6.431, -1.037, 5.853], [-11.561, -6.269, 5.853], [-1.3, -1.037, 5.853], [-6.431, -6.269, 5.853], [-11.561, -1.037, 5.853], [-9.981, -4.991, 6.418], [-9.981, 0.241, 6.418], [-4.851, -4.991, 6.418], [-4.851, 0.241, 6.418], [-15.112, -4.991, 6.418], [-7.605, -2.447, 6.655], [-7.605, 2.786, 6.655], [-2.474, -2.447, 6.655], [-7.605, -7.679, 6.655], [-12.736, -2.447, 6.655], [-6.096, -3.681, 7.164], [-6.096, 1.551, 7.164], [-11.226, 1.551, 7.164], [-6.096, -8.914, 7.164], [-11.226, -3.681, 7.164], [-9.188, -1.32, 7.59], [-9.188, 3.913, 7.59], [-4.058, -1.32, 7.59], [-9.188, -6.552, 7.59], [-4.058, -6.552, 7.59], [-8.831, -4.009, 8.071], [-8.831, 1.223, 8.071], [-3.7, -4.009, 8.071], [-3.7, 1.223, 8.071], [-13.962, -4.009, 8.071], [-6.849, -1.682, 8.598], [-11.979, -6.915, 8.598], [-1.718, -1.682, 8.598], [-6.849, -6.915, 8.598], [-11.979, -1.682, 8.598], [-5.176, -2.839, 9.004], [-5.176, 2.394, 9.004], [-10.307, 2.394, 9.004], [-5.176, -8.071, 9.004], [-10.307, -2.839, 9.004], [-8.047, -0.236, 9.369], [-13.178, -5.468, 9.369], [-2.917, -0.236, 9.369], [-8.047, -5.468, 9.369], [-2.917, -5.468, 9.369], [-6.39, -4.288, 9.763], [-6.39, 0.945, 9.763], [-11.52, 0.945, 9.763], [-6.39, -9.52, 9.763], [-11.52, -4.288, 9.763], [-9.638, -1.351, 10.402], [-9.638, 3.881, 10.402], [-4.507, -1.351, 10.402], [-9.638, -6.583, 10.402], [-4.507, -6.583, 10.402], [-9.188, -3.891, 10.706], [-9.182, 1.343, 10.71], [-4.046, -3.892, 10.702], [-4.047, 1.337, 10.712], [-14.31, -3.898, 10.702], [-7.28, -0.931, 11.26], [-12.406, -6.171, 11.264], [-2.144, -0.94, 11.264], [-7.285, -6.166, 11.26], [-12.408, -0.943, 11.253], [-5.619, -4.993, 11.658], [-5.614, 0.234, 11.675], [-10.756, 0.245, 11.666], [-0.486, 0.232, 11.669], [-10.744, -5.002, 11.664], [-8.508, -2.365, 12.037], [-8.49, 2.852, 12.051], [-3.357, -2.383, 12.06], [-8.483, -7.62, 12.044], [-13.634, -2.384, 12.026], [-6.843, -3.536, 12.383], [-6.805, 1.697, 12.425], [-11.956, 1.67, 12.447], [-6.78, -8.738, 12.39], [-11.939, -3.533, 12.401], [-10.024, -1.223, 12.981], [-9.995, 3.999, 12.976], [-4.889, -1.24, 12.984], [-10.001, -6.472, 12.982], [-4.874, -6.474, 12.96], [-9.594, -3.916, 13.44], [-9.599, 1.319, 13.425], [-4.506, -3.927, 13.385], [-4.457, 1.308, 13.446], [-14.709, -3.913, 13.436], [-7.652, -1.564, 13.906], [-7.621, 3.63, 13.936], [-2.493, -1.606, 13.918], [-7.615, -6.82, 13.916], [-12.759, -1.572, 13.892], [-6.084, -2.762, 14.281], [-6.037, 2.442, 14.348], [-11.165, 2.445, 14.388], [-6.046, -8.053, 14.354], [-11.184, -2.771, 14.3], [-8.884, -0.172, 14.676], [-13.992, -5.444, 14.666], [-3.689, -0.215, 14.683], [-8.835, -5.458, 14.637], [-3.735, -5.438, 14.598], [-7.191, -4.23, 15.13], [-7.151, 0.946, 15.143], [-2.224, -4.174, 15.163], [-2.048, 0.955, 15.034], [-12.264, -4.25, 15.134], [-4.942, -1.718, 15.559], [-10.114, -6.759, 15.565], [-10.134, 3.759, 15.545], [-5.032, -6.677, 15.552], [-10.136, -1.547, 15.552], [-11.065, -1.39, 17.725], [-15.251, -0.721, 17.73], [-15.361, -4.283, 17.531], [-14.968, -8.904, 17.272], [-17.739, 0.962, 17.459], [-17.698, -2.311, 18.395], [-17.222, -6.553, 18.133], [-17.947, -9.474, 17.536], [-18.537, 3.618, 18.48], [-20.256, -0.692, 17.76], [-19.431, -4.478, 17.6], [-20.349, -7.479, 17.816], [-12.361, -3.997, 17.464], [-12.941, -6.822, 18.28], [-22.279, -4.406, 17.492], [-10.772, -1.21, 20.933], [-13.876, -2.313, 19.95], [-14.477, -5.392, 20.622], [-15.12, -8.558, 20.318], [-16.145, -0.205, 20.927], [-16.784, -3.368, 21.077], [-17.516, -6.592, 21.081], [-13.111, 0.751, 20.812], [-18.617, 1.731, 20.891], [-19.446, -1.258, 20.776], [-19.841, -4.441, 20.582], [-15.5, 2.929, 20.892], [-21.754, 0.987, 20.902], [-22.305, -2.401, 21.035], [-22.98, -5.432, 21.043], [-9.406, -0.079, 23.645], [-12.484, -1.126, 23.645], [-13.168, -4.265, 23.645], [-13.852, -7.404, 23.645], [-14.878, 0.967, 23.645], [-15.563, -2.172, 23.645], [-16.247, -5.312, 23.645], [-16.931, -8.451, 23.645], [-17.273, 3.06, 23.645], [-17.957, -0.079, 23.645], [-18.641, -3.219, 23.645], [-19.325, -6.358, 23.645], [-20.351, 2.014, 23.645], [-21.035, -1.126, 23.645], [-21.719, -4.265, 23.645], [-11.352, 0.134, 26.344], [-14.43, -0.912, 26.344], [-15.114, -4.052, 26.344], [-15.798, -7.191, 26.344], [-16.825, 1.181, 26.344], [-17.509, -1.959, 26.344], [-18.193, -5.098, 26.344], [-13.746, 2.227, 26.344], [-19.219, 3.274, 26.344], [-19.903, 0.134, 26.344], [-20.587, -3.005, 26.344], [-21.271, -6.145, 26.344], [-12.036, -3.005, 26.344], [-12.72, -6.145, 26.344], [-23.666, -4.052, 26.344]]}, "notes_on_the_results": {"warnings": ["The first layer's atoms have moved sideways against one another by 1.0 Å in rms, so that layer has turned or rearranged under the rest of the film, and the results are for that structure. In PET-MAD this placing takes 0.43 J/m² to part, against a median of 0.41 for all 16."]}, "run_times": ["search of a film's placings with PET-MAD (180 atoms): 260 s on 16 vCPUs (AMD EPYC).", "r²SCAN+rVV10 relaxation of a slab, 5 runs (60 to 180 atoms): 22 to 540 s each on 16 vCPUs (AMD EPYC).", "r²SCAN+rVV10 levels of a slab (180 atoms): 149 s on 16 vCPUs (Intel Xeon)."]}